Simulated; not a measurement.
{"formula": "Ba5Ga2Sn5", "space_group": "C2/m", "property": "Bader charges", "method": {"name": "r²SCAN, with Bader's analysis of the density", "program": "our DFT code", "known_error": "In our tests on over 100 crystals, our DFT code's and VASP's mean charges of an element differed by 0.01 e in the median, and by about 0.3 e at most, in perchlorates, where our DFT code's match a calculation with all the electrons."}, "notes": ["Sites are numbered by element in the order of the structure's list, and are given only where an element's atoms differ by 0.05 e or more.", "A Bader charge is not an oxidation state: in a salt it's usually smaller, and in an alloy it also counts how the atoms share the space.", "Our own script averages the atoms' charges, and gives any maximum of the density on a bond between two like atoms of a non-metal or metalloid to those atoms.", "Electrons between the atoms, as in an electride, count as an atom's unless the density has a maximum there.", "The values leave out spin–orbit coupling."], "structure": {"cell": {"a": 18.223, "b": 4.394, "c": 13.203, "beta": 124.64}, "sites": [["Ba", "2a", 0, 0, 0], ["Ba", "4i", 0.3109, 0, 0.4129], ["Ba", "4i", 0.3836, 0, 0.1941], ["Ga", "4i", 0.3792, 0, 0.7437], ["Sn", "2c", 0, 0, 0.5], ["Sn", "4i", 0.0766, 0, 0.3251], ["Sn", "4i", 0.3056, 0, 0.8703]], "relaxed_in": "r²SCAN", "starting_structure": "a calculated one from the Alexandria database"}, "values": {"mean_charges_e": {"Ba": 1.22, "Ga": -0.47, "Sn": -1.03}, "charges_of_unlike_sites_e": {"Sn1": -0.98, "Sn2": -0.91, "Sn3": -1.18}, "mean_basin_volumes_Å3": {"Ba": 31.0, "Ga": 26.9, "Sn": 45.2}}, "ground_state": {"method": "r²SCAN", "program": "our DFT code", "energy_above_hull_meV_per_atom": 97, "magnetic_order": "none"}, "run_times": {"this_property": ["Our DFT code, r²SCAN single point with Bader charges (12 atoms, 240 k-points): 14 s on 16 vCPUs (AMD EPYC)."]}}